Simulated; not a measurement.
{"material": "amorphous Sm₀.₈Si₀.₂O₁.₃₇N₀.₁₅ on Ge", "family": "amorphous insulators on silicon, germanium and other cubic channels", "design": {"channel": "Ge", "host": "Sm", "guest": "Si", "share": 0.2, "nitrogen": 0.1}, "what": "one periodic stack of amorphous Sm₀.₈Si₀.₂O₁.₃₇N₀.₁₅ and Ge(001), with two interfaces", "formula": "Sm39Ge88N9O81Si10", "method": "A stack is periodic, with two abrupt interfaces on Ge(001), and has no native oxide, interlayer, hydrogen or fixed charge. The insulator has just enough extra anions to take the electrons of the faces' cut bonds. The insulator was melted and quenched between the faces by the learned potential PET-MAD, with every mass set to 25 u, under restraints that keep the channel whole, its back bonds free of anions, the anions apart and the film unpolarised. Then r²SCAN relaxed it for up to about eight steps at one k-point, with the channel's inner planes held, and lined up the two sides by the potentials at their atoms. The insulator's edges are medians over 6 cells of the glass alone, which PET-MAD quenched and r²SCAN relaxed. They are from PBE0 with 1/ε∞ of exact exchange, in one snapshot of PET-MAD's zero-point and 300 K vibrations. The channel's edges are HSE06's at r²SCAN's lattice, with the valence edge raised as spin–orbit coupling raises r²SCAN's. The code is our DFT code, but for the channel's lattice and spin–orbit shift and the glass's ε∞, which are VASP's.", "check_against_measurements": {"summary": "This method failed its check, against internal photoemission from one group on 12 channels and photoemission from seven groups on silicon. Between channels, a change in the insulator's conduction edge over the channel's valence edge was 0.68 eV off (root mean square), where 0.5 was allowed and predicting no change gives 0.70. A change of insulator was 0.69 eV off for electrons, against 0.64, and 0.87 for holes, against 0.92. Without silica, both were about twice as far off as predicting no change. Against internal photoemission, the conduction edges of insulators other than silica lay 0.5 eV too low on silicon, on average, and 0.5 eV too high on germanium. Barriers for holes were 0.7 eV too high on average, and Al₂O₃'s and HfO₂'s on silicon 0.9 to 2.3 eV too high. Nine of the alloy channels weren't compared, SiGe among them. The channel's gap, which the barrier for electrons subtracts, is unchecked, as are the density, the permittivity and the bonds.", "properties": {}}, "known_limit": "Where our DFT code holds a lanthanide's 4f shell in the core, it uses pslibrary's PAW files with an added f projector. That projector was set by agreement with VASP, so a repeat in VASP isn't wholly independent.", "caveats": ["The potential feels no long-range field, and it sets where the ions near the interface end up, and so the interface's dipole. Melting eight pairs again in r²SCAN moved their mean barriers by up to 0.7 eV, and the standard errors leave that out.", "A stack has a gap if r²SCAN gives it over 0.3 eV at its one k-point. The others are averaged in, and the mean is unsound if they are the majority.", "The learned potential treated Sm as Y. DFT has Sm with its 4f shell in the core, so the edges leave out any 4f levels.", "By our own rule, a cell is partly crystallised if its cations' strongest Bragg peak is over half a perfect crystal's. Glassy ones have 0.15 to 0.4 of it, and some lie between.", "The hybrid's gaps of these glasses can miss those of real films by about 2 eV either way. Silica's is 9.9 eV against a measured 8.9 (Afanas'ev and Stesmans, 2000)."], "this_stack": {"electron_barrier_ev": 2.266, "hole_barrier_ev": 1.927, "r2scan_gap_at_one_k_point_ev": 0.372}, "mean_of_all_stacks": {"electron_barrier_ev": 2.37, "hole_barrier_ev": 1.825, "percent_with_a_gap": 80.0}, "partly_crystallised": false, "strongest_bragg_peak_of_the_cations": 0.236, "mean_atom_of_the_channel_faces": {"bonds_to_insulator_anions": 1.938, "bonds_to_insulator_cations": 0.062, "bonds_along_the_face": 0.0, "share_with_under_four_bonds": 0.062}, "largest_force_left_ev_angstrom": 0.1, "quench_ps": 13.8, "structure_from_learned_potential": {"lattice_angstrom": [[11.361, 0.0, 0.0], [0.0, 11.361, 0.0], [0.0, 0.0, 31.86]], "sites_fractional": [["Ge", 0.9736, 0.98, 0.4485], ["Ge", 0.2713, 0.2686, 0.4578], ["Ge", 0.0097, 0.4939, 0.4473], ["Ge", 0.2078, 0.7, 0.4469], ["Ge", 0.4974, 0.9881, 0.4519], ["Ge", 0.7892, 0.2951, 0.454], ["Ge", 0.4919, 0.4701, 0.4504], ["Ge", 0.8022, 0.7636, 0.4488], ["Ge", 0.1363, 0.3694, 0.4038], ["Ge", 0.3768, 0.1269, 0.408], ["Ge", 0.1228, 0.87, 0.4053], ["Ge", 0.3755, 0.615, 0.4059], ["Ge", 0.6372, 0.3741, 0.4035], ["Ge", 0.8708, 0.1298, 0.406], ["Ge", 0.6338, 0.8681, 0.4053], ["Ge", 0.8897, 0.6203, 0.4003], ["Ge", 0.0019, 0.2482, 0.3595], ["Ge", 0.2518, 0.0005, 0.3607], ["Ge", 0.0042, 0.7516, 0.3563], ["Ge", 0.2512, 0.4985, 0.3577], ["Ge", 0.5034, 0.2484, 0.3598], ["Ge", 0.7477, 0.0018, 0.3592], ["Ge", 0.501, 0.7485, 0.3603], ["Ge", 0.7509, 0.5041, 0.3574], ["Ge", 0.125, 0.125, 0.312], ["Ge", 0.375, 0.375, 0.312], ["Ge", 0.125, 0.625, 0.312], ["Ge", 0.375, 0.875, 0.312], ["Ge", 0.625, 0.125, 0.312], ["Ge", 0.875, 0.375, 0.312], ["Ge", 0.625, 0.625, 0.312], ["Ge", 0.875, 0.875, 0.312], ["Ge", 0.0, 0.0, 0.2674], ["Ge", 0.25, 0.25, 0.2674], ["Ge", 0.0, 0.5, 0.2674], ["Ge", 0.25, 0.75, 0.2674], ["Ge", 0.5, 0.0, 0.2674], ["Ge", 0.75, 0.25, 0.2674], ["Ge", 0.5, 0.5, 0.2674], ["Ge", 0.75, 0.75, 0.2674], ["Ge", 0.125, 0.375, 0.2229], ["Ge", 0.375, 0.125, 0.2229], ["Ge", 0.125, 0.875, 0.2229], ["Ge", 0.375, 0.625, 0.2229], ["Ge", 0.625, 0.375, 0.2229], ["Ge", 0.875, 0.125, 0.2229], ["Ge", 0.625, 0.875, 0.2229], ["Ge", 0.875, 0.625, 0.2229], ["Ge", 0.0, 0.25, 0.1783], ["Ge", 0.25, 0.0, 0.1783], ["Ge", 0.0, 0.75, 0.1783], ["Ge", 0.25, 0.5, 0.1783], ["Ge", 0.5, 0.25, 0.1783], ["Ge", 0.75, 0.0, 0.1783], ["Ge", 0.5, 0.75, 0.1783], ["Ge", 0.75, 0.5, 0.1783], ["Ge", 0.125, 0.125, 0.1337], ["Ge", 0.375, 0.375, 0.1337], ["Ge", 0.125, 0.625, 0.1337], ["Ge", 0.375, 0.875, 0.1337], ["Ge", 0.625, 0.125, 0.1337], ["Ge", 0.875, 0.375, 0.1337], ["Ge", 0.625, 0.625, 0.1337], ["Ge", 0.875, 0.875, 0.1337], ["Ge", 0.9907, 0.0105, 0.0893], ["Ge", 0.2558, 0.247, 0.0881], ["Ge", 0.0016, 0.4956, 0.0901], ["Ge", 0.2541, 0.7483, 0.0904], ["Ge", 0.5068, 0.9993, 0.0866], ["Ge", 0.7417, 0.2494, 0.0836], ["Ge", 0.4927, 0.5018, 0.0888], ["Ge", 0.7501, 0.7487, 0.0902], ["Ge", 0.1323, 0.379, 0.0456], ["Ge", 0.3682, 0.1116, 0.0419], ["Ge", 0.1225, 0.8768, 0.0534], ["Ge", 0.3688, 0.625, 0.0422], ["Ge", 0.5922, 0.3684, 0.041], ["Ge", 0.8765, 0.1274, 0.0358], ["Ge", 0.6486, 0.8826, 0.0424], ["Ge", 0.8612, 0.6071, 0.0486], ["Ge", 0.0271, 0.251, 0.9981], ["Ge", 0.2109, 0.0066, 0.0023], ["Ge", 0.0004, 0.7402, 0.0177], ["Ge", 0.218, 0.5275, 0.9953], ["Ge", 0.4568, 0.2459, 0.9894], ["Ge", 0.8177, 0.9499, 0.9891], ["Ge", 0.5197, 0.7419, 0.0072], ["Ge", 0.7136, 0.5071, 0.0014], ["Sm", 0.6494, 0.8681, 0.8232], ["O", 0.9581, 0.0506, 0.7822], ["O", 0.2178, 0.5034, 0.9403], ["O", 0.3352, 0.0741, 0.6408], ["Sm", 0.3085, 0.5088, 0.6336], ["Sm", 0.7954, 0.4659, 0.7333], ["O", 0.1343, 0.259, 0.7794], ["O", 0.7153, 0.3433, 0.6826], ["Si", 0.2365, 0.1935, 0.7527], ["O", 0.635, 0.6425, 0.9855], ["Si", 0.1554, 0.7028, 0.7413], ["O", 0.5745, 0.1956, 0.8637], ["Sm", 0.8131, 0.569, 0.8486], ["O", 0.488, 0.5523, 0.7974], ["O", 0.7407, 0.4456, 0.5853], ["O", 0.8499, 0.6706, 0.9119], ["O", 0.7884, 0.1777, 0.9154], ["O", 0.5628, 0.1683, 0.7036], ["O", 0.0436, 0.647, 0.614], ["N", 0.9078, 0.3932, 0.4775], ["Sm", 0.761, 0.504, 0.5196], ["Sm", 0.63, 0.3463, 0.9071], ["Si", 0.0506, 0.4722, 0.7015], ["Sm", 0.7759, 0.1567, 0.8007], ["O", 0.9498, 0.1312, 0.6554], ["O", 0.7731, 0.6961, 0.645], ["O", 0.9838, 0.477, 0.8697], ["O", 0.4335, 0.8814, 0.4865], ["O", 0.1431, 0.7725, 0.6975], ["O", 0.9356, 0.5402, 0.6823], ["O", 0.4835, 0.4516, 0.8699], ["N", 0.7757, 0.9448, 0.933], ["O", 0.6228, 0.6425, 0.8622], ["O", 0.9845, 0.3673, 0.7289], ["N", 0.6596, 0.3171, 0.7664], ["Sm", 0.6808, 0.1401, 0.5423], ["N", 0.1266, 0.1326, 0.9825], ["O", 0.0738, 0.7553, 0.7797], ["Sm", 0.9469, 0.8302, 0.8884], ["O", 0.6007, 0.045, 0.4898], ["Sm", 0.923, 0.4907, 0.6066], ["O", 0.1863, 0.1792, 0.7042], ["O", 0.6563, 0.5906, 0.7141], ["O", 0.7898, 0.1634, 0.729], ["O", 0.9442, 0.9519, 0.7023], ["O", 0.2365, 0.0683, 0.7777], ["Si", 0.4495, 0.1349, 0.8484], ["O", 0.4883, 0.7951, 0.9567], ["N", 0.111, 0.6011, 0.4749], ["O", 0.736, 0.4489, 0.9521], ["O", 0.1162, 0.5598, 0.7372], ["Sm", 0.3727, 0.8563, 0.9014], ["O", 0.3668, 0.2468, 0.838], ["O", 0.9362, 0.2524, 0.8244], ["O", 0.9214, 0.9094, 0.621], ["O", 0.1435, 0.2539, 0.8803], ["O", 0.4599, 0.4556, 0.5823], ["Sm", 0.4832, 0.3567, 0.792], ["O", 0.1091, 0.8573, 0.5431], ["O", 0.7418, 0.992, 0.661], ["O", 0.7315, 0.6911, 0.4916], ["N", 0.984, 0.0349, 0.8863], ["Sm", 0.2836, 0.398, 0.8828], ["O", 0.3937, 0.3661, 0.477], ["O", 0.8818, 0.5214, 0.7892], ["O", 0.4959, 0.9407, 0.6202], ["Sm", 0.9371, 0.9618, 0.5497], ["O", 0.8356, 0.79, 0.8318], ["Sm", 0.018, 0.2428, 0.5266], ["Sm", 0.2078, 0.6895, 0.8336], ["Si", 0.4945, 0.585, 0.8478], ["O", 0.359, 0.2658, 0.7482], ["Si", 0.6749, 0.2489, 0.7185], ["O", 0.0963, 0.6387, 0.9895], ["N", 0.5328, 0.1939, 0.5999], ["O", 0.7488, 0.0295, 0.8575], ["Sm", 0.9858, 0.1573, 0.724], ["Sm", 0.3838, 0.238, 0.6766], ["N", 0.8744, 0.8824, 0.4778], ["Sm", 0.2313, 0.1372, 0.9235], ["Sm", 0.3756, 0.2846, 0.5553], ["O", 0.3761, 0.0714, 0.5593], ["O", 0.3756, 0.6793, 0.6704], ["O", 0.2846, 0.3062, 0.614], ["O", 0.2701, 0.8728, 0.844], ["Sm", 0.4751, 0.6759, 0.7314], ["O", 0.1436, 0.4295, 0.6674], ["O", 0.4026, 0.0637, 0.8911], ["O", 0.9955, 0.3511, 0.9564], ["Sm", 0.4472, 0.6134, 0.5462], ["Sm", 0.6122, 0.979, 0.7151], ["O", 0.3891, 0.6675, 0.8665], ["O", 0.5769, 0.1949, 0.9591], ["Sm", 0.0227, 0.5672, 0.9263], ["Si", 0.885, 0.0024, 0.6584], ["Sm", 0.6064, 0.055, 0.9128], ["O", 0.8323, 0.7403, 0.7215], ["O", 0.0978, 0.0954, 0.5722], ["Sm", 0.9311, 0.3004, 0.8918], ["O", 0.7257, 0.9444, 0.5599], ["Si", 0.8416, 0.0525, 0.8974], ["Si", 0.443, 0.0703, 0.6048], ["O", 0.5529, 0.5333, 0.4958], ["O", 0.2084, 0.4943, 0.8321], ["Sm", 0.098, 0.6679, 0.548], ["O", 0.9308, 0.835, 0.9798], ["O", 0.6118, 0.7966, 0.6897], ["N", 0.2228, 0.2247, 0.5088], ["O", 0.274, 0.6148, 0.573], ["Sm", 0.6675, 0.8473, 0.6148], ["O", 0.0447, 0.0545, 0.4906], ["O", 0.8655, 0.1393, 0.5431], ["O", 0.0936, 0.7134, 0.8891], ["O", 0.9249, 0.5696, 0.5455], ["O", 0.4143, 0.9221, 0.7154], ["Sm", 0.1174, 0.2127, 0.6248], ["Sm", 0.9053, 0.8672, 0.7669], ["O", 0.5639, 0.8774, 0.8864], ["Sm", 0.0432, 0.4206, 0.8017], ["O", 0.3557, 0.281, 0.947], ["Sm", 0.0832, 0.1171, 0.8275], ["Sm", 0.971, 0.7485, 0.6615], ["O", 0.5716, 0.7438, 0.5659], ["Sm", 0.6268, 0.8479, 0.5123], ["O", 0.5207, 0.8035, 0.7802], ["O", 0.7612, 0.3917, 0.8665], ["O", 0.0226, 0.3362, 0.5865], ["Sm", 0.3363, 0.8646, 0.6606], ["Sm", 0.2157, 0.0141, 0.5263], ["Sm", 0.6667, 0.7439, 0.9227], ["Si", 0.7208, 0.7034, 0.6926], ["O", 0.2648, 0.9541, 0.9524], ["O", 0.4841, 0.0404, 0.8125], ["O", 0.4491, 0.4131, 0.6695], ["O", 0.7248, 0.9664, 0.7713], ["O", 0.7016, 0.2999, 0.5011], ["Sm", 0.5991, 0.3766, 0.6245], ["O", 0.2872, 0.7132, 0.7625], ["Sm", 0.356, 0.9144, 0.7825]]}, "structure_after_r2scan": {"lattice_angstrom": [[11.361, 0.0, 0.0], [0.0, 11.361, 0.0], [0.0, 0.0, 31.86]], "sites_fractional": [["Ge", 0.975, 0.9785, 0.4426], ["Ge", 0.2751, 0.2705, 0.4509], ["Ge", 0.0034, 0.4946, 0.439], ["Ge", 0.1992, 0.6983, 0.4366], ["Ge", 0.4964, 0.0032, 0.4451], ["Ge", 0.7873, 0.2981, 0.4478], ["Ge", 0.4923, 0.4739, 0.443], ["Ge", 0.7973, 0.766, 0.4437], ["Ge", 0.1349, 0.3682, 0.4006], ["Ge", 0.3762, 0.1334, 0.4023], ["Ge", 0.1219, 0.8738, 0.4002], ["Ge", 0.3779, 0.6198, 0.4023], ["Ge", 0.6367, 0.3753, 0.399], ["Ge", 0.8719, 0.1307, 0.4037], ["Ge", 0.631, 0.8725, 0.4027], ["Ge", 0.8832, 0.6233, 0.3963], ["Ge", 0.0011, 0.2481, 0.3572], ["Ge", 0.2532, 0.0016, 0.3576], ["Ge", 0.0029, 0.7508, 0.3537], ["Ge", 0.2499, 0.4992, 0.356], ["Ge", 0.5044, 0.2506, 0.3563], ["Ge", 0.7482, 0.0034, 0.3576], ["Ge", 0.5021, 0.7517, 0.3578], ["Ge", 0.7501, 0.5044, 0.3543], ["Ge", 0.125, 0.125, 0.312], ["Ge", 0.375, 0.375, 0.312], ["Ge", 0.125, 0.625, 0.312], ["Ge", 0.375, 0.875, 0.312], ["Ge", 0.625, 0.125, 0.312], ["Ge", 0.875, 0.375, 0.312], ["Ge", 0.625, 0.625, 0.312], ["Ge", 0.875, 0.875, 0.312], ["Ge", 0.0, 0.0, 0.2674], ["Ge", 0.25, 0.25, 0.2674], ["Ge", 0.0, 0.5, 0.2674], ["Ge", 0.25, 0.75, 0.2674], ["Ge", 0.5, 0.0, 0.2674], ["Ge", 0.75, 0.25, 0.2674], ["Ge", 0.5, 0.5, 0.2674], ["Ge", 0.75, 0.75, 0.2674], ["Ge", 0.125, 0.375, 0.2229], ["Ge", 0.375, 0.125, 0.2229], ["Ge", 0.125, 0.875, 0.2229], ["Ge", 0.375, 0.625, 0.2229], ["Ge", 0.625, 0.375, 0.2229], ["Ge", 0.875, 0.125, 0.2229], ["Ge", 0.625, 0.875, 0.2229], ["Ge", 0.875, 0.625, 0.2229], ["Ge", 0.0, 0.25, 0.1783], ["Ge", 0.25, 0.0, 0.1783], ["Ge", 0.0, 0.75, 0.1783], ["Ge", 0.25, 0.5, 0.1783], ["Ge", 0.5, 0.25, 0.1783], ["Ge", 0.75, 0.0, 0.1783], ["Ge", 0.5, 0.75, 0.1783], ["Ge", 0.75, 0.5, 0.1783], ["Ge", 0.125, 0.125, 0.1337], ["Ge", 0.375, 0.375, 0.1337], ["Ge", 0.125, 0.625, 0.1337], ["Ge", 0.375, 0.875, 0.1337], ["Ge", 0.625, 0.125, 0.1337], ["Ge", 0.875, 0.375, 0.1337], ["Ge", 0.625, 0.625, 0.1337], ["Ge", 0.875, 0.875, 0.1337], ["Ge", 0.9906, 0.0101, 0.0901], ["Ge", 0.2553, 0.2465, 0.089], ["Ge", 0.0008, 0.4956, 0.0903], ["Ge", 0.2542, 0.7476, 0.0917], ["Ge", 0.5073, 0.9996, 0.0872], ["Ge", 0.7422, 0.2453, 0.0841], ["Ge", 0.4947, 0.5001, 0.0889], ["Ge", 0.7521, 0.7457, 0.0907], ["Ge", 0.1308, 0.377, 0.0466], ["Ge", 0.3637, 0.1072, 0.0428], ["Ge", 0.1217, 0.875, 0.0552], ["Ge", 0.3693, 0.6257, 0.0438], ["Ge", 0.5957, 0.3645, 0.0415], ["Ge", 0.8749, 0.1228, 0.036], ["Ge", 0.6494, 0.8793, 0.0438], ["Ge", 0.8615, 0.6053, 0.0469], ["Ge", 0.0269, 0.2446, 0.0005], ["Ge", 0.2047, 0.0014, 0.0032], ["Ge", 0.0039, 0.7385, 0.0186], ["Ge", 0.2199, 0.5264, 0.9982], ["Ge", 0.4637, 0.2386, 0.9928], ["Ge", 0.816, 0.9402, 0.99], ["Ge", 0.5163, 0.7459, 0.0095], ["Ge", 0.7098, 0.5052, 0.0008], ["Sm", 0.6409, 0.8389, 0.8211], ["O", 0.9636, 0.0253, 0.7812], ["O", 0.2209, 0.4935, 0.9441], ["O", 0.318, 0.0822, 0.6302], ["Sm", 0.2685, 0.5163, 0.6267], ["Sm", 0.7863, 0.4623, 0.7324], ["O", 0.1308, 0.2337, 0.7736], ["O", 0.721, 0.3234, 0.6824], ["Si", 0.2384, 0.1732, 0.748], ["O", 0.6188, 0.634, 0.9878], ["Si", 0.1585, 0.6843, 0.7349], ["O", 0.5644, 0.1725, 0.8633], ["Sm", 0.8137, 0.55, 0.8497], ["O", 0.4929, 0.5358, 0.7944], ["O", 0.7431, 0.4198, 0.5813], ["O", 0.8514, 0.6585, 0.9135], ["O", 0.7744, 0.1599, 0.9159], ["O", 0.5616, 0.1569, 0.7035], ["O", 0.0732, 0.6255, 0.6134], ["N", 0.9036, 0.3984, 0.4707], ["Sm", 0.7542, 0.5015, 0.5161], ["Sm", 0.6275, 0.3241, 0.9093], ["Si", 0.038, 0.455, 0.6968], ["Sm", 0.7714, 0.1387, 0.8029], ["O", 0.9492, 0.1176, 0.6517], ["O", 0.7757, 0.6889, 0.6354], ["O", 0.9895, 0.4596, 0.8708], ["O", 0.4141, 0.9075, 0.479], ["O", 0.1451, 0.7673, 0.6941], ["O", 0.9267, 0.5303, 0.6787], ["O", 0.4839, 0.4333, 0.8669], ["N", 0.7712, 0.9259, 0.9346], ["O", 0.6188, 0.6266, 0.8594], ["O", 0.9748, 0.3585, 0.7276], ["N", 0.6621, 0.3036, 0.7655], ["Sm", 0.68, 0.1527, 0.5406], ["N", 0.1236, 0.1277, 0.9829], ["O", 0.0743, 0.727, 0.7736], ["Sm", 0.9527, 0.8187, 0.8906], ["O", 0.599, 0.0603, 0.4827], ["Sm", 0.9282, 0.4691, 0.6047], ["O", 0.1928, 0.1647, 0.699], ["O", 0.6496, 0.5591, 0.6911], ["O", 0.7864, 0.1407, 0.7292], ["O", 0.9416, 0.9311, 0.6973], ["O", 0.2384, 0.0469, 0.7714], ["Si", 0.4421, 0.1085, 0.8473], ["O", 0.4881, 0.8052, 0.9595], ["N", 0.1066, 0.6022, 0.4652], ["O", 0.7301, 0.4602, 0.9492], ["O", 0.1225, 0.5439, 0.7253], ["Sm", 0.3514, 0.8323, 0.9016], ["O", 0.3538, 0.2168, 0.8383], ["O", 0.9417, 0.2329, 0.8214], ["O", 0.9199, 0.901, 0.6157], ["O", 0.143, 0.2441, 0.8804], ["O", 0.47, 0.4669, 0.5803], ["Sm", 0.4817, 0.3356, 0.7934], ["O", 0.1231, 0.8507, 0.5361], ["O", 0.7412, 0.9847, 0.6579], ["O", 0.7281, 0.6951, 0.4866], ["N", 0.9709, 0.032, 0.8861], ["Sm", 0.2822, 0.3948, 0.8831], ["O", 0.3911, 0.3739, 0.4678], ["O", 0.8866, 0.5176, 0.7884], ["O", 0.4918, 0.9521, 0.6182], ["Sm", 0.9454, 0.9633, 0.544], ["O", 0.8397, 0.7699, 0.8322], ["Sm", 0.0276, 0.2443, 0.5163], ["Sm", 0.1938, 0.6688, 0.8305], ["Si", 0.4931, 0.5664, 0.8445], ["O", 0.3574, 0.2506, 0.7469], ["Si", 0.6771, 0.2313, 0.7183], ["O", 0.1046, 0.6416, 0.9905], ["N", 0.5235, 0.2084, 0.6047], ["O", 0.7363, 0.0035, 0.8598], ["Sm", 0.9853, 0.1422, 0.7232], ["Sm", 0.3872, 0.2428, 0.6737], ["N", 0.8783, 0.8797, 0.4714], ["Sm", 0.2428, 0.1365, 0.9254], ["Sm", 0.3809, 0.2969, 0.5518], ["O", 0.3995, 0.0808, 0.5525], ["O", 0.3614, 0.6832, 0.6563], ["O", 0.2849, 0.3171, 0.6103], ["O", 0.2511, 0.8603, 0.8409], ["Sm", 0.4612, 0.631, 0.7134], ["O", 0.1099, 0.3988, 0.659], ["O", 0.3935, 0.0368, 0.8897], ["O", 0.9901, 0.3422, 0.9584], ["Sm", 0.4407, 0.614, 0.5395], ["Sm", 0.6074, 0.9573, 0.7148], ["O", 0.3835, 0.645, 0.8627], ["O", 0.5789, 0.1732, 0.9642], ["Sm", 0.0114, 0.5448, 0.9323], ["Si", 0.8836, 0.9901, 0.6548], ["Sm", 0.5906, 0.0269, 0.9164], ["O", 0.8104, 0.7142, 0.7168], ["O", 0.103, 0.088, 0.5638], ["Sm", 0.9354, 0.2707, 0.8922], ["O", 0.7241, 0.9542, 0.5535], ["Si", 0.8284, 0.0343, 0.8986], ["Si", 0.4418, 0.08, 0.6016], ["O", 0.5515, 0.5342, 0.4889], ["O", 0.2156, 0.4723, 0.8259], ["Sm", 0.092, 0.6596, 0.5406], ["O", 0.936, 0.8333, 0.9802], ["O", 0.6021, 0.7761, 0.6793], ["N", 0.234, 0.2216, 0.5014], ["O", 0.2602, 0.5747, 0.558], ["Sm", 0.6639, 0.8497, 0.6093], ["O", 0.0554, 0.0499, 0.4824], ["O", 0.8682, 0.1424, 0.5336], ["O", 0.1009, 0.6936, 0.8919], ["O", 0.9162, 0.5718, 0.5456], ["O", 0.4041, 0.9315, 0.7097], ["Sm", 0.1245, 0.1986, 0.6207], ["Sm", 0.901, 0.8431, 0.7649], ["O", 0.5478, 0.8493, 0.8849], ["Sm", 0.0427, 0.3982, 0.8], ["O", 0.3745, 0.2796, 0.9478], ["Sm", 0.0963, 0.0903, 0.8263], ["Sm", 0.9714, 0.7365, 0.657], ["O", 0.5576, 0.7568, 0.559], ["Sm", 0.6213, 0.8595, 0.5054], ["O", 0.5289, 0.7905, 0.7664], ["O", 0.7615, 0.3629, 0.8651], ["O", 0.0354, 0.3299, 0.5776], ["Sm", 0.3194, 0.8763, 0.6551], ["Sm", 0.2375, 0.0083, 0.5167], ["Sm", 0.6617, 0.7247, 0.9237], ["Si", 0.7127, 0.6849, 0.6812], ["O", 0.2539, 0.9438, 0.9538], ["O", 0.48, 0.0151, 0.8116], ["O", 0.4262, 0.4395, 0.6761], ["O", 0.7269, 0.9489, 0.7722], ["O", 0.6976, 0.3034, 0.4937], ["Sm", 0.601, 0.397, 0.6285], ["O", 0.2904, 0.6883, 0.7548], ["Sm", 0.3547, 0.8863, 0.7767]]}, "definitions": "The barrier for holes is the channel's valence edge less the insulator's, and that for electrons is the insulator's conduction edge less the channel's. By our own rule, the glass's valence edge passes over one filled level for every 20 anions, which in oxides usually puts it 0.2 to 0.7 eV under the highest, and with nitrogen can put it further. Its conduction edge passes over up to as many empty levels that are spread over fewer than ten atoms.", "run_times": ["r²SCAN and HSE06 on the channel's crystal in our DFT code (8 atoms): 44 s on 16 vCPUs (Intel Xeon).", "melt, quench and vibrations of the glass with PET-MAD, 6 runs (101 atoms): 2,390 to 2,556 s each on 4 vCPUs (AMD EPYC).", "r²SCAN relaxation of the glass in our DFT code, 6 runs (101 atoms): 159 to 736 s each on 16 vCPUs (AMD EPYC, Intel Xeon).", "levels of the glass in our DFT code, once with HSE06 and twice with dielectric-dependent PBE0, 6 runs (101 atoms): 459 to 633 s each on 16 vCPUs (AMD EPYC, Intel Xeon).", "melt and quench of the insulator on the channel with PET-MAD, 10 runs (227 atoms): 548 to 1,308 s each on 16 vCPUs (AMD EPYC, Intel Xeon).", "r²SCAN relaxation of the stack in our DFT code, 10 runs (227 atoms): 321 to 969 s each on 16 vCPUs (AMD EPYC, Intel Xeon)."]}